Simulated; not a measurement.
{"formula": "LuPd5As", "space_group": "P4/mmm", "property": "relaxed structure and formation energy", "method": {"name": "r²SCAN", "program": "dft", "known_error": "On alloys and other crystals with few anions or none in our tests, it missed measured formation enthalpies by 0.05 eV per atom and volumes by 1.5% on average. Its competing phases and elements may have used any of our builds. Put on one zero, their energies agreed within 0.13 meV per atom in nine of ten, but about one magnetic run in fifty ended in another state."}, "notes": ["A learned potential took the relaxation's first steps, and DFT finished it. No distortion of lower symmetry was looked for, except any that an order of spins or orbitals brings, so the crystal may be unstable against one.", "The hull is built from a list of measured and predicted phases of these elements, in the same method. Most of those were relaxed by a learned potential and then loosely by DFT, which in a few left the potential's cell as it was.", "In our tests the cohesive energies of 22 transition metals missed by 0.4 eV per atom on average, and a compound carries its elements' errors in proportion.", "The states at the Fermi level are averaged over about 0.1 eV.", "A label such as Pd1 counts that element's sites, in the structure's order.", "The formation energy is relative to hcp Lu (ferromagnetic in r²SCAN, unlike the real metal; the moments lower that metal by about 25 meV per Lu atom), fcc Pd (ferromagnetic in r²SCAN, unlike the real metal; the moments lower that metal by about 10 meV per Pd atom) and black As (not its usual form).", "Our list of phases has no other structure of this formula, so none was compared."], "values": {"formation_energy_eV_per_atom": -0.758, "energy_above_hull_meV_per_atom": 0, "cohesive_energy_eV_per_atom": 4.71, "band_gap_eV": 0.0, "states_at_fermi_level_per_eV_per_atom": 0.24, "unenhanced_sommerfeld_coefficient_mJ_per_K2_per_mol_of_atoms": 0.56, "density_g_per_cm3": 11.21, "volume_Å3_per_atom": 16.55, "magnetic_order": "none", "dimensions_of_bonding": 3, "is_polar": false, "nearest_neighbours_Å": {"Pd–As": 2.51, "Lu–Pd": 2.86}, "neighbours": {"Lu": "12 Pd (4 at 2.86 and 8 at 2.88 Å) [cuboctahedron]", "Pd1": "4 Lu at 2.86 Å and 8 Pd at 2.88 Å [cuboctahedron]", "Pd2": "2 As at 2.51 Å (107° apart), 7 Pd (4 at 2.86, 2 at 2.88 and 1 at 2.98 Å) and 2 Lu at 2.88 Å", "As": "8 Pd at 2.51 Å [AsPd₈ cube]"}, "lowest_mixture_of_other_formulas": [{"formula": "Pd3As", "space_group": "I-4", "share_of_atoms": 0.457, "formation_energy_eV_per_atom": -0.368, "structure_is_from": "the Materials Project"}, {"formula": "LuPd3", "space_group": "Pm-3m", "share_of_atoms": 0.457, "formation_energy_eV_per_atom": -0.918, "structure_is_from": "the Materials Project"}, {"formula": "LuPdAs", "space_group": "Pnma", "share_of_atoms": 0.086, "formation_energy_eV_per_atom": -1.241, "structure_is_by_analogy": true}], "energy_above_that_mixture_meV_per_atom": -63}, "structure": {"cell": {"a": 4.048, "c": 7.067}, "sites": [["Lu", "1a", 0, 0, 0], ["Pd", "1c", 0.5, 0.5, 0], ["Pd", "4i", 0, 0.5, 0.2893], ["As", "1d", 0.5, 0.5, 0.5]], "relaxed_in": "r²SCAN", "before_relaxation": {"source": "a calculated one from the Alexandria database", "space_group": "P4/mmm", "cell": {"a": 4.083, "c": 7.112}, "sites": [["Lu", "1a", 0, 0, 0], ["Pd", "1c", 0.5, 0.5, 0], ["Pd", "4i", 0, 0.5, 0.2889], ["As", "1d", 0.5, 0.5, 0.5]]}}, "notes_on_the_results": {"notes": ["The relaxed crystal is itself among the listed phases, one from Alexandria.", "No lower state came from starting with parallel spins.", "Its electrons could fill whole bands, but these overlap the next by at least 1.62 eV."]}, "run_times": {"relaxation_and_ground_state": ["The learned potential PET-MAD, first guess at the structure, which DFT may not use (7 atoms): 12 s on 4 vCPUs (Intel Xeon).", "r²SCAN single point, 5 runs (7 atoms): from 8 s (72 k-points, spin-polarised) to 20 s (294 k-points, spin-polarised, light settings) on 4 vCPUs (Intel Xeon), summing to 71 s.", "r²SCAN relaxation (7 atoms, 384 k-points, 5 steps): 27 s on 4 vCPUs (Intel Xeon).", "r²SCAN single point with band energies (7 atoms, 384 k-points, bands at 175 k-points): 27 s on 4 vCPUs (Intel Xeon).", "Together these used 9.1 vCPU-minutes."]}}